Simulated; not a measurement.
{"formula": "MgPd2Cu2", "space_group": "C2/m", "property": "Bader charges", "method": {"name": "r²SCAN, with Bader's analysis of the density", "program": "our DFT code", "known_error": "In our tests on over 100 crystals, our DFT code's and VASP's mean charges of an element differed by 0.01 e in the median, and by about 0.3 e at most, in perchlorates, where our DFT code's match a calculation with all the electrons."}, "notes": ["A Bader charge is not an oxidation state: in a salt it's usually smaller, and in an alloy it also counts how the atoms share the space.", "Our own script averages the atoms' charges, and gives any maximum of the density on a bond between two like atoms of a non-metal or metalloid to those atoms.", "Electrons between the atoms, as in an electride, count as an atom's unless the density has a maximum there."], "values": {"mean_charges_e": {"Mg": 1.6, "Pd": -0.72, "Cu": -0.09}, "mean_basin_volumes_Å3": {"Mg": 5.3, "Pd": 18.7, "Cu": 13.5}}, "structure": {"cell": {"a": 8.312, "b": 3.902, "c": 5.936, "beta": 133.68}, "sites": [["Mg", "2a", 0, 0, 0], ["Pd", "4i", 0.4149, 0, 0.2073], ["Cu", "4i", 0.1901, 0, 0.5974]], "relaxed_in": "r²SCAN", "starting_structure": "a calculated one from the Alexandria database"}, "ground_state": {"method": "r²SCAN", "program": "our DFT code", "energy_above_hull_meV_per_atom": 84, "magnetic_order": "none"}, "run_times": {"this_property": ["Our DFT code, r²SCAN single point with Bader charges (5 atoms, 1,296 k-points): 40 s on 4 vCPUs (AMD EPYC)."]}}